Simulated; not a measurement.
{"formula": "Ba3CaSi2", "space_group": "Ibam", "property": "electronic permittivity and Born charges", "method": {"name": "HSE06 perturbation theory, with the ions held, on the structure from r²SCAN", "program": "dft", "known_error": "In our tests of HSE06 on 19 crystals without moments, the electronic permittivity was typically 2% from the measured one, and at worst 35% too low."}, "notes": ["The structure's stability wasn't tested in HSE06."], "caution": "Some of these results are doubtful; see the notes after them.", "structure": {"cell": {"a": 7.693, "b": 16.066, "c": 7.276}, "sites": [["Ba", "4a", 0, 0, 0.25], ["Ba", "8j", 0.204, 0.313, 0], ["Ca", "4b", 0.5, 0, 0.25], ["Si", "8j", 0.2225, 0.6131, 0]], "relaxed_in": "r²SCAN", "starting_structure": "a calculated one from the Alexandria database"}, "values": {"electronic_permittivity": null, "refractive_index": null, "principal_refractive_indices": null, "birefringence": null, "reflectance_below_the_gap": null, "electronic_polarisability_Å3_per_formula_unit": null, "electronic_permittivity_tensor": null, "born_charges_e": null}, "ground_state": {"method": "r²SCAN", "program": "dft", "energy_above_hull_meV_per_atom": 44, "magnetic_order": "none"}, "notes_on_the_results": {"notes": ["The numbers that follow are only as calculated, and are too unsure to count as results. The response to a field didn't converge with the k-points of our usual mesh, and no finer one was run.", "Electronic permittivity ε∞, with the ions held: 12.17 along a, 12.08 along b and 11.40 along c, with a mean of 11.88. Well below the gap and above the vibrations, the mean gives a refractive index of 3.447, and the birefringence is 0.112.", "Born charges in e, as means over directions: Ba1 +1.15 (principal values +0.92, +1.19 and +1.34), Ba2 +2.59 (principal values +2.13, +2.60 and +3.04), Ca +1.72, Si −4.03.", "Where the gap without exact exchange is narrow or closed, as it is here, HSE06's electronic permittivity can be far off.", "The remaining notes are on the crystal's structure and ground state.", "In r²SCAN, a gap as narrow as this crystal's is often half the real one, or less."]}, "run_times": {"this_property": ["HSE06 single point (12 atoms, 16 k-points): 13 s on 16 vCPUs (AMD EPYC).", "HSE06 DFPT permittivity and Born charges with their ground state (12 atoms, 16 k-points): 16 min on 32 vCPUs (AMD EPYC).", "Together these used 8.6 vCPU-hours."]}}